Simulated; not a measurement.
{"formula": "ZrSiS", "space_group": "P4/nmm", "property": "the optical frequencies, with the atoms that move in each", "method": {"name": "lattice dynamics at Γ, starting from the crystal as relaxed in PBEsol", "program": "our DFT code", "run_in": "PBEsol", "as_run": ["Our DFT code calculated the vibrations at Γ by perturbation theory in PBEsol, for the relaxed crystal."], "in_general": "The harmonic frequencies at the zone centre of the primitive cell are calculated in the ground state's own method and magnetic order, for a metal or an insulator. They leave out the longitudinal shift, anharmonicity and the rest of the zone, so they can't show that a crystal is stable. Against 15 or more crystals' measurements, r²SCAN's and HSE06's highest frequency was typically 2 or 3% off, more if soft. Our DFT code gives the force constants, or VASP the forces on displaced atoms, from which our own scripts take them. The scripts impose the crystal's symmetry and the acoustic sum rule, and find the modes."}, "notes": ["Our DFT code calculated the vibrations at Γ by perturbation theory in PBEsol, for the relaxed crystal."], "structure": {"origin_choice": 2, "cell": {"a": 3.517, "c": 8.037}, "sites": [["Zr", "2c", 0.25, 0.25, 0.2707], ["Si", "2a", 0.75, 0.25, 0], ["S", "2c", 0.25, 0.25, 0.6205]], "relaxed_in": "PBEsol", "starting_structure": "a measured one from the Crystallography Open Database"}, "values": {"lowest_optical_vibration_at_Γ_in_cm⁻¹": 133, "highest_vibration_at_Γ_without_the_longitudinal_shift_in_cm⁻¹": 363}, "notes_on_the_results": {"notes": ["Optical vibrations at Γ in cm⁻¹, each with the element that has the largest share of its kinetic energy: 133 (×2, 83% Zr), 196 (×2, 78% Si), 205 (82% Zr), 275 (78% S), 289 (×2, 63% S), 294 (82% S), 301 (100% Si), 322 (×2, 78% S), 345 (73% Si), 363 (×2, 91% Si).", "Each element's frequency in cm⁻¹, if one of its atoms moved in every primitive cell, all in step, with the other atoms held, as a root mean square over sites and directions: Zr 191, Si 290 and S 270. That leaves out the forces between an atom and its own copies, the nearest 3.5 Å away, so an atom that moved alone could be far faster. The root mean square of all the frequencies at Γ, with the three acoustic ones as zero, is 254 cm⁻¹."]}, "run_times": {"this_calculation": ["Our DFT code, PBEsol DFPT Γ-point phonons with their ground state (6 atoms, 864 k-points): 16 s on 16 vCPUs (AMD EPYC)."]}}